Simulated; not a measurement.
{"formula": "Nb2VW8", "space_group": "C2/m", "property": "relaxed structure and formation energy", "method": {"name": "r²SCAN", "program": "our DFT code", "known_error": "On alloys and other crystals with few anions or none in our tests, it missed measured formation enthalpies by 0.05 eV per atom and volumes by 1.5% on average. Its competing phases and elements may have used any of our builds. Put on one zero, their energies agreed within 0.13 meV per atom in nine of ten, but about one magnetic run in fifty ended in another state."}, "notes": ["A learned potential took the relaxation's first steps, and DFT finished it. No distortion of lower symmetry was looked for, except any that an order of spins or orbitals brings, so the crystal may be unstable against one.", "The values with spin–orbit coupling rest on a further run, with no atom moved. All the others leave it out. In our tests on six compounds, our DFT code and VASP differed by 0.01 eV per atom on average in the coupling's effect on the formation energy.", "The hull is built from a list of measured and predicted phases of these elements, in the same method. Most of those were relaxed by a learned potential and then loosely by DFT, which in a few left the potential's cell as it was.", "In our tests the cohesive energies of 22 transition metals missed by 0.4 eV per atom on average, and a compound carries its elements' errors in proportion.", "The states at the Fermi level are averaged over about 0.1 eV.", "A label such as W1 counts that element's sites, in the structure's order.", "The formation energy is relative to bcc Nb, bcc V and bcc W.", "Our list of phases has no other structure of this formula, so none was compared."], "values": {"formation_energy_eV_per_atom": -0.056, "energy_above_hull_meV_per_atom": 17, "cohesive_energy_eV_per_atom": 7.44, "band_gap_eV": 0.0, "states_at_fermi_level_per_eV_per_atom": 0.39, "unenhanced_sommerfeld_coefficient_mJ_per_K2_per_mol_of_atoms": 0.92, "density_g_per_cm3": 16.15, "volume_Å3_per_atom": 15.96, "magnetic_order": "none", "formation_energy_with_spin_orbit_eV_per_atom": -0.045, "band_gap_with_spin_orbit_eV": 0.0, "states_at_fermi_level_with_spin_orbit_per_eV_per_atom": 0.4, "dimensions_of_bonding": 3, "is_polar": false, "nearest_neighbours_Å": {"V–W": 2.69, "W–W": 2.7, "Nb–W": 2.75}, "neighbours": {"Nb": "10 W (6 at 2.75 to 2.80 and 4 at 3.16 to 3.24 Å) and 4 Nb (2 at 2.78 and 2 at 3.17 Å)", "V": "12 W (4 at 2.69, 4 at 2.73 and 4 at 3.14 Å) and 2 V at 3.17 Å", "W1": "10 W (6 at 2.70 to 2.77 and 4 at 3.13 to 3.21 Å), 3 Nb (2 at 2.78 and 1 at 3.21 Å) and 1 V at 3.14 Å", "W2": "10 W (6 at 2.72 to 2.78 and 4 at 3.17 to 3.25 Å), 3 Nb (2 at 2.75 and 1 at 3.16 Å) and 1 V at 3.14 Å", "W3": "2 V at 2.69 Å, 9 W (4 at 2.72 to 2.75 and 5 at 3.11 to 3.25 Å) and 3 Nb (2 at 2.80 and 1 at 3.24 Å)", "W4": "11 W (6 at 2.70 to 2.77 and 5 at 3.11 to 3.18 Å), 2 V at 2.73 Å and 1 Nb at 3.18 Å"}, "lowest_mixture_of_other_formulas": [{"formula": "NbW3", "space_group": "Fm-3m", "share_of_atoms": 0.545, "formation_energy_eV_per_atom": -0.062, "structure_is_by_analogy": true}, {"formula": "VW3", "space_group": "Fm-3m", "share_of_atoms": 0.364, "formation_energy_eV_per_atom": -0.092, "structure_is_from": "the Materials Project"}, {"formula": "NbW", "space_group": "Fd-3m", "share_of_atoms": 0.091, "formation_energy_eV_per_atom": -0.058, "structure_is_from": "OQMD"}], "energy_above_that_mixture_meV_per_atom": 17}, "structure": {"cell": {"a": 16.176, "b": 3.17, "c": 7.102, "beta": 105.3}, "sites": [["Nb", "4i", 0.2729, 0, 0.3609], ["V", "2a", 0, 0, 0], ["W", "4i", 0.0886, 0, 0.4504], ["W", "4i", 0.18, 0, 0.9103], ["W", "4i", 0.3675, 0, 0.8245], ["W", "4i", 0.4557, 0, 0.2715]], "relaxed_in": "r²SCAN", "before_relaxation": {"source": "a calculated one from the Alexandria database", "space_group": "C2/m", "cell": {"a": 16.253, "b": 3.191, "c": 7.143, "beta": 105.21}, "sites": [["Nb", "4i", 0.2729, 0, 0.3608], ["V", "2a", 0, 0, 0], ["W", "4i", 0.0886, 0, 0.4506], ["W", "4i", 0.1799, 0, 0.9106], ["W", "4i", 0.3675, 0, 0.8242], ["W", "4i", 0.4555, 0, 0.2712]]}}, "notes_on_the_results": {"notes": ["No lower state came from starting with parallel or opposed spins."]}, "run_times": {"relaxation_and_ground_state": ["The learned potential PET-OMat, first guess at the structure, which DFT may not use (11 atoms): 10 s on 4 vCPUs (AMD EPYC).", "Our DFT code, r²SCAN single point, 2 runs (11 atoms): 17 s (60 k-points, spin-polarised) and 17 s (192 k-points, light settings) on 4 vCPUs (AMD EPYC).", "Our DFT code, r²SCAN single point, 8 runs: from 9 s (11 atoms, 192 k-points, spin-polarised, light settings) to 26 s (22 atoms, 96 k-points, spin-polarised, light settings) on 16 vCPUs (AMD EPYC), summing to 2.3 min.", "Our DFT code, r²SCAN relaxation, 2 runs (11 atoms): 14 s (240 k-points, 5 steps) and 24 s (560 k-points, 4 steps) on 16 vCPUs (AMD EPYC).", "Our DFT code, r²SCAN single point with band energies (11 atoms, 288 k-points, bands at 424 k-points): 15 s on 16 vCPUs (AMD EPYC).", "Our DFT code, r²SCAN single point with density of states (11 atoms, 108 k-points, 864-point k-mesh for the density of states): 14 s on 16 vCPUs (AMD EPYC).", "Our DFT code, r²SCAN+SOC single point with density of states (11 atoms, 108 k-points, 864-point k-mesh for the density of states): 40 s on 16 vCPUs (AMD EPYC).", "Together these used 68 vCPU-minutes."]}}